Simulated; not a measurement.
{"formula": "MgGa2TiO6", "space_group": "R3", "property": "orbital make-up of the electronic states", "method": {"name": "r²SCAN, with Löwdin's projections of the states", "program": "our DFT code", "known_error": "In our tests on 61 crystals, our DFT code and VASP agreed within 0.05 eV on a centre and 1 point on a share nine times in ten, but another choice of orbitals often changes a share by 10 to 60% of itself, and typically moves a centre by 0.1 eV, or by 0.3 for an early metal's d and 0.7 for a metal's p."}, "notes": ["Our DFT code projects the states on free atoms' orbitals, made orthogonal by Löwdin's method, and our own script averages over energy, so counts and shares are approximate.", "A shell's centre is the mean energy of the middle 80% of its filled states, over all its element's atoms, and its marks are the means around their 10% and 90% points. Its count includes its share of the bonds, so a formally empty shell has one too.", "What a shell has below the lowest energy that is counted, as in the 2s bands of N, O and F, is left out, so its count can be short.", "Energies are from the valence-band top, and states are counted down to −12 eV, or −17 for Ga 4s. A shell may have gaps between its marks, so its centre is a mean and needn't be a level. Weight in a distant band can pull a mark far out, and the centre too.", "The shares of the highest filled and the lowest empty state are means over any states that are degenerate with them. Those within 0.3 eV can differ, since a flatter band nearby can outweigh that state.", "The rest of the states lies in shells that aren't named, such as most elements' outer s, or in no orbital, as between the atoms. Most metals' empty p shells aren't projected on, so their neighbours' counts and shares take in part of that weight.", "The remaining notes are on the crystal's structure and ground state.", "In a wide-gap oxide of Ti, V, Nb, Ta, Mo or W, the gap in r²SCAN is typically 0 to 15% below the measured edge of absorption, by our tests."], "structure": {"cell": {"a": 5.025, "c": 13.615}, "sites": [["Mg", "3a", 0, 0, 0], ["Ga", "3a", 0, 0, 0.2144], ["Ga", "3a", 0, 0, 0.7078], ["Ti", "3a", 0, 0, 0.5004], ["O", "9b", 0.002, 0.315, 0.1079], ["O", "9b", 0.0445, 0.6803, 0.2713]], "relaxed_in": "r²SCAN", "starting_structure": "a calculated one from the Alexandria database"}, "values": {"filled_shells": {"Ga 4s": {"electrons_per_atom": 0.5, "centre_eV": -5.51, "lower_mark_eV": -6.6, "upper_mark_eV": -2.7}, "Ga 4p": {"electrons_per_atom": 0.7, "centre_eV": -3.47, "lower_mark_eV": -5.0, "upper_mark_eV": -1.5}, "Ti 3d": {"electrons_per_atom": 1.9, "centre_eV": -2.88, "lower_mark_eV": -5.0, "upper_mark_eV": -1.1}, "O 2p": {"electrons_per_atom": 5.0, "centre_eV": -2.06, "lower_mark_eV": -4.7, "upper_mark_eV": -0.4}}, "shares_within_0.3_eV_of_the_valence_band_top_percent": {"O 2p": 96, "Ti 3d": 1, "the rest": 2}, "shares_within_0.3_eV_of_the_conduction_band_bottom_percent": {"Ti 3d": 81, "O 2p": 11, "Ga 4s": 4, "Ga 4p": 1, "the rest": 2}, "shares_of_the_highest_filled_state_percent": {"O 2p": 98, "the rest": 2}, "shares_of_the_lowest_empty_state_percent": {"Ti 3d": 82, "O 2p": 8, "Ga 4s": 6, "Ga 4p": 2, "the rest": 3}}, "ground_state": {"method": "r²SCAN", "program": "our DFT code", "energy_above_hull_meV_per_atom": 55, "magnetic_order": "none"}, "run_times": {"this_property": ["Our DFT code, r²SCAN single point with density of states (10 atoms, 6×6×6 k-mesh, 14×14×14 k-mesh for the density of states): 25 s on 16 vCPUs (AMD EPYC)."]}}